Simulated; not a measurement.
{"formula": "Cs3KZn2Sn2", "space_group": "Pm", "property": "elastic stiffness", "method": {"name": "r²SCAN, from the stresses under strains of about 1% with the atoms relaxed, at 0 K", "program": "dft", "known_error": "In our tests of r²SCAN on semiconductors and insulators without moments, the bulk modulus was typically 6% from the measured one (167 crystals), and the shear modulus 4%, mostly too high (57)."}, "notes": ["The constants are the independent ones, in Voigt's notation, with x along a and y in the plane of a and b.", "The first three moduli are a polycrystal's, as Hill's means of Reuss's and Voigt's bounds, and they give the sound speeds and the Debye temperature. The hydrostatic bulk modulus is a single crystal's, in the limit of zero pressure. The minimum conductivity is Cahill's estimate of what vibrations alone would carry in the same solid fully disordered, at high temperature, and isn't the crystal's.", "An elastically stable crystal can still have unstable vibrations.", "The values leave out spin–orbit coupling."], "caution": "Some of these results are doubtful; see the notes after them.", "values": {"bulk_modulus_GPa": 13.2, "shear_modulus_GPa": 5.4, "young_modulus_GPa": 14.3, "poisson_ratio": 0.32, "elastically_stable": true, "elastic_constants_GPa": {"C11": 21.1, "C12": 6.6, "C13": 11.6, "C22": 19.3, "C23": 12.4, "C33": 18.1, "C44": 12.0, "C55": 6.9, "C66": 4.4, "C15": -3.6, "C25": 3.1, "C35": 1.5, "C46": 2.2}, "density_g_per_cm3": 3.99, "hydrostatic_bulk_modulus_GPa": 13.1, "bulk_modulus_bounds_GPa": [13.1, 13.3], "shear_modulus_bounds_GPa": [4.3, 6.5], "universal_anisotropy_index": 2.6, "bulk_over_shear_modulus": 2.44, "young_moduli_along_x_y_z_GPa": [10.6, 10.2, 6.9], "linear_compressibilities_along_x_y_z_per_TPa": [28.5, 33.3, 14.4], "longitudinal_sound_speed_km_per_s": 2.26, "transverse_sound_speed_km_per_s": 1.17, "mean_sound_speed_km_per_s": 1.31, "debye_temperature_K": 112, "minimum_lattice_thermal_conductivity_W_per_m_K": 0.21}, "structure": {"cell": {"a": 6.822, "b": 6.858, "c": 7.658, "beta": 110.48}, "sites": [["Cs", "1a", 0, 0, 0], ["Cs", "1a", 0.354, 0, 0.6863], ["Cs", "1b", 0.0868, 0.5, 0.3346], ["K", "1b", 0.7512, 0.5, 0.6559], ["Zn", "2c", 0.5415, 0.2484, 0.1754], ["Sn", "1a", 0.7541, 0, 0.4198], ["Sn", "1b", 0.3539, 0.5, 0.9205]], "relaxed_in": "r²SCAN", "starting_structure": "a calculated one from the Open Quantum Materials Database"}, "ground_state": {"method": "r²SCAN", "program": "dft", "energy_above_hull_meV_per_atom": 9, "magnetic_order": "none"}, "notes_on_the_results": {"notes": ["The crystal is so anisotropic that its polycrystal's shear modulus, and what follows from that, is only a rough guide.", "The remaining notes are on the crystal's structure and ground state.", "The crystal's relaxation moved far from the starting structure.", "At its size, the gap in r²SCAN is typically 20 to 40% too narrow, by our tests, and can be under half the real one."]}, "run_times": {"this_property": ["r²SCAN relaxation in a fixed cell for the elastic constants, 9 runs (8 atoms, 160 k-points): from 23 s (1 step) to 2.2 min (4 steps) on 16 vCPUs (Intel Xeon), summing to 7.4 min.", "r²SCAN single point for the elastic constants (8 atoms, 160 k-points): 48 s on 4 vCPUs (Intel Xeon).", "Together these used 2.0 vCPU-hours."]}}